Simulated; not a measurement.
{"formula": "Ba2LaSnS5", "space_group": "Cmc2_1", "property": "lattice thermal conductivity", "of": {"temperature_K": 300}, "method": {"name": "harmonic phonons by finite displacements in r²SCAN+rVV10", "program": "Our DFT code for the forces and phonopy 4.13 for the interpolation, with our own scripts for the force constants and sums", "known_error": "In our tests of r²SCAN, 11 of 136 crystals with a measured structure had an imaginary mode, and in 7 crystals whose lowest mode was at 20i to 73i cm⁻¹, VASP's lay within 9 cm⁻¹ of it."}, "notes": ["The electrons are smeared by 0.15 eV, which weakens any anomaly that comes from the Fermi surface.", "In a metal an imaginary mode can depend on the functional: in our test on a compound without moments, one of about 70i cm⁻¹ in r²SCAN was a real 75 in PBEsol.", "The k-points can move a metal's low modes far: in our tests a denser mesh raised one by half in one metal, and made a large imaginary one real in another.", "Wavevectors q are in the reciprocal axes of the conventional cell.", "The values leave out spin–orbit coupling."], "caution": "Some of these results are doubtful; see the notes after them.", "structure": {"cell": {"a": 4.508, "b": 17.993, "c": 12.454}, "sites": [["Ba", "4a", 0, 0.1125, 0], ["Ba", "4a", 0, 0.128, 0.3709], ["La", "4a", 0, 0.2121, 0.668], ["Sn", "4a", 0, 0.4561, 0.2331], ["S", "4a", 0, 0.0448, 0.6473], ["S", "4a", 0, 0.2898, 0.0215], ["S", "4a", 0, 0.3198, 0.3167], ["S", "4a", 0, 0.365, 0.6831], ["S", "4a", 0, 0.4952, 0.9155]], "relaxed_in": "r²SCAN+rVV10", "starting_structure": "a calculated one from the Alexandria database"}, "values": {"conductivity_W_per_m_K": null}, "ground_state": {"method": "r²SCAN+rVV10", "program": "our DFT code", "energy_above_hull_meV_per_atom": 56, "magnetic_order": "none"}, "notes_on_the_results": {"notes": ["No conductivity was calculated, since the Boltzmann equation needs every phonon to be real.", "The imaginary modes weren't calculated again with more k-points, although too few can make one where the bands are steep.", "There are imaginary modes at 2 of the 6 wavevectors that were calculated. The lowest calculated mode is 233i cm⁻¹ at q = (1/2, 1/2, 0). It has 97% of its kinetic energy on S, and moves the atoms mostly along a. S moves furthest. So the crystal, as calculated, would distort at 0 K, unless zero-point motion prevents it. Heat can make such a structure stable, which harmonic phonons can't show."]}, "run_times": {"this_property": ["Our DFT code, r²SCAN+rVV10 single point, 145 runs: from 15 s (18 atoms, 96 k-points) to 2.4 min (36 atoms, 48 k-points) on 16 vCPUs, summing to 2.3 h.", "phonopy, phonon spectrum and thermal properties from given force constants (18 atoms): 3 s on 4 vCPUs (AMD EPYC).", "phonopy, phonon density of states from given force constants (18 atoms): 2 s on 4 vCPUs (AMD EPYC).", "Together these used 37 vCPU-hours."]}}